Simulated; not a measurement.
{"property": "capture of carriers at a defect's level", "host": "monoclinic HfO₂", "formula": "HfO2", "space_group": "P2_1/c", "defect": "Ti on a site of Hf next to an interstitial F", "symbol": "Ti_Hf–F_i", "level": "(0/-1)", "method": "Every value is calculated by DFT, and not measured, in our plane-wave PAW DFT code. Each is under its method's name: the screened hybrid HSE06; DD-r²SCAN, which is r²SCAN with a share of 1/ε∞ = 0.22 of unscreened exact exchange; the middle-range hybrid HISS; or plain r²SCAN, whose gap is too narrow. The cell has 144 sites, on r²SCAN's lattice, with one mean-value k-point and smooth cutoffs centred on 510 eV (HSE06 and HISS) and 570 eV (DD-r²SCAN and r²SCAN). Each charge's start came from a search of many sites, shapes and spins in r²SCAN and HSE06, on an earlier build. HSE06 relaxed those starts. To find two states that a downhill path joins, one charge's structure is then given the other charge and relaxed. Each method relaxed both states at those spins, and followed each along the line through the minima, with closed shells kept unpolarised. Lower electronic states were searched for at both minima's structures, and not at the other points. The points take a looser SCF tolerance than the default, which moved a test's energy by under 0.2 meV. Where the carrier leaves its orbital on the defect, the difference of the two curves is extended as a straight line. Levels have Kumagai and Oba's correction (Phys. Rev. B 89, 195205), and count from that method's own band edges. The ions beyond the cell are added, as a second vibration that a point charge displaces, to the relaxation energies, Huang–Rhys factors, light, barriers and cross-sections. Cross-sections follow Alkauskas, Yan and Van de Walle (Phys. Rev. B 90, 075202), on each method's anharmonic curves. All take HSE06's electron–phonon coupling with the bands within 26 meV of the edge, uncorrected for the cell's charge, and a point charge's Sommerfeld factor at HSE06's harmonic mean mass. That analysis is by our own code. There is no spin–orbit coupling, dispersion term, vibrational entropy or narrowing of the gap by vibrations.", "lab_check": {"result": "This kind missed most of the marks that were set before it was compared with measurements. Only its levels passed. The figures are HSE06's, mostly for Si, Ge and GaN, and no gate oxide or silicon nitride was checked.", "levels": "Passed in HSE06 and DD-r²SCAN, and missed in the other two. 55 of 57 were found, and missed by 0.13 eV on average (10% of the gap), and by up to 0.67. DD-r²SCAN's missed by 0.13, HISS's by 0.18 and r²SCAN's by 0.28. Differences within a host missed by 0.14 eV, which is 90% of their mean size, though those over 0.2 eV had the right sign in 93% of pairs. The only three in oxides (Ga₂O₃ and ZnO) were all about 0.4 eV too shallow (34 to 71% of their depth). HSE06's gaps of GaN and AlN are 8% too narrow, and the other hybrids' 5 to 16% too wide. Oxides' gaps may be further off.", "relaxation_energies": "Missed. 20 were too large by 0.17 eV on average (53% of the measured mean), as an offset and not a factor, and the other hybrids' were larger still. In GaN about 0.07 eV of that comes from how the measured ones are defined. Changes within a host were good to 28%, and those over 0.1 eV had the right sign in 96% of pairs. Ten phonon energies were 37% too low, largely as they leave out the ions beyond the cell.", "light": "Missed. All 16 energies were too low, by 0.45 eV on average (17%; DD-r²SCAN's missed by 12% and HISS's by 11%) and by up to 1.3 in ZnO, though changes over 0.2 eV within a host all had the right sign. Ten widths in GaN were within 11% on average, but their order was unreliable.", "cross_sections": "Missed badly. 30 of 44 got a value. The 16 that release under three times their relaxation energy were off by a median factor of 10, and by up to 10⁵. The other 14 were off by a median factor of about 6,000, and by up to 10¹⁰ or more, nearly all too low, as were all 7 at attractive centres.", "barriers": "Missed. The cross-sections' own had a value for only 11, which missed by 0.02 eV on average, or as much as their size. Of the 16 classical barriers on the curves, 8 were under 0.1 eV, and the rest were 0.12 to 2.3 eV. So a high barrier or a small cross-section here doesn't show that the real capture is slow."}, "known_error": "A random sample, of 69 levels of 25 defects, was repeated in HSE06 in a cell about twice as large, at one k-point. In gaps over 2 eV the levels moved by 0.3% of the gap on average, the relaxation energies by 1.5% of their mean and the barriers by 5% of theirs. In narrower gaps those were 1.3%, 7% and 27%, the last mostly in a few cases. Cross-sections typically moved under twofold, but at worst by over 10⁵ (in Ge). By the later, fuller set of those repeats, about one in nine distances between the minima, and one in seven Huang–Rhys factors, moved by 10% or more. Searching 26 crossings in all coordinates changed their barriers by about 20% of their mean, and lowered 5 by over 0.1 eV. In a small cell, VASP's HSE06 repeated 172 sums of the two relaxation energies to 0.3% of their mean in the wider gaps, and to 0.5% in the narrower. In one more it ended in another electronic state, and was 55% higher. A barrier that rests on an extended curve is rough. Searching 61 defects again, with three times the random moves, found a lower state at 7 of their 183 stable charges (4%).", "definitions": "Q is the mass-weighted distance along the straight line from the higher charge's minimum (x = 0) to the lower's (x = 1). A charge's relaxation energy is its energy at the other's structure above its own minimum. Its phonon energy is from the cell's curvature along Q about that minimum, and its Huang–Rhys factor counts the phonons in its relaxation. A barrier on the curves is the least classical energy at which the two states meet, with the carrier at its band's edge. Tunnelling or a crossing off the line can make a real activation energy far lower, and a repulsive centre's field adds to it. Marcus's is (released − λ)²/4λ, for the mean relaxation energy λ, where the two are within twofold. A capture is inverted if it releases more than the final charge's relaxation energy. Light's energies are vertical ones, between the level and that band's edge. They're given where they lie in the gap and both charges keep the carrier on the defect, and don't show that it glows. A width is at half height, for a Gaussian. It takes one vibration along the line for all those in the cell, and so is narrower than they would give wherever soft and stiff ones both take part. A cross-section is for direct capture by many phonons alone, into one final structure, and is the coefficient over √(3kT/m), with the density-of-states mass. It leaves out capture through excited or hydrogen-like states, other vibrations, Auger capture and light, so a real one can be far larger. The carrier is taken to be in its band, though many oxides trap holes by themselves. A host's atom between the sites, with an empty site beside it, has sometimes just swung aside by about 1 Å, with its bonds whole. A small v is a vacancy.", "notes_with_values_in_HSE06_unless_they_name_another_method": ["In this host HSE06 traps a hole with no defect, about 0.11 eV from its band's edge. So a defect binds one only by as much as its level is deeper than that.", "Some of these results are doubtful; see the notes after them."], "band_gap_eV": {"HSE06": 5.72, "DD-r²SCAN": 6.58, "HISS": 6.58, "r²SCAN": 4.59}, "level_above_valence_band_eV": {"HSE06": 1.68, "DD-r²SCAN": 2.14, "HISS": 2.18, "r²SCAN": 0.98}, "distance_between_the_minima_u½Å": {"HSE06": 3.73, "DD-r²SCAN": 3.8, "HISS": 3.85, "r²SCAN": 3.58}, "longest_move_of_an_atom_Å": {"HSE06": 0.26, "DD-r²SCAN": 0.25, "HISS": 0.24, "r²SCAN": 0.25}, "part_of_each_relaxation_energy_from_ions_beyond_the_cell_eV": 0.28, "states": [{"charge": 0, "net_spin_μB": 1, "structure_in_HSE06": "One O lies between the sites, with 5 O at 2.08 to 2.66 Å, 3 Hf at 2.20 to 2.28 Å and 1 F at 2.33 Å. One Ti lies on a 7-fold site of Hf, with 6 O at 1.87 to 2.40 Å and 1 F at 2.46 Å. One F lies 0.98 Å from a 3-fold site of O, with 3 Hf at 2.14 to 2.76 Å, 6 O at 2.33 to 2.61 Å and 1 Ti at 2.46 Å.", "relaxation_is_a_rough_one_from_an_extended_curve_in": "r²SCAN", "relaxation_energy_eV": {"HSE06": 1.45, "DD-r²SCAN": 1.53, "HISS": 1.63, "r²SCAN": 1.19}, "phonon_energy_meV": {"HSE06": 28, "DD-r²SCAN": 28, "HISS": 28, "r²SCAN": 26}, "Huang_Rhys_factor": {"HSE06": 45.0, "DD-r²SCAN": 48.0, "HISS": 51.0, "r²SCAN": 38.0}}, {"charge": -1, "net_spin_μB": 0, "structure_in_HSE06": "One O lies between the sites, with 3 Hf at 2.03 to 2.31 Å, 1 F at 2.35 Å and 3 O at 2.42 to 2.62 Å. One Ti lies on a 7-fold site of Hf, with 6 O at 1.88 to 2.38 Å and 1 F at 2.59 Å. One F lies between the sites, with 3 Hf at 2.14 to 2.53 Å, 7 O at 2.32 to 2.75 Å and 1 Ti at 2.59 Å. A 3-fold site of O is empty, 1.28 Å from the O, 2.34 Å from the Ti and 1.20 Å from the F.", "relaxation_energy_eV": {"HSE06": 1.79, "DD-r²SCAN": 1.83, "HISS": 1.91, "r²SCAN": 1.6}, "phonon_energy_meV": {"HSE06": 30, "DD-r²SCAN": 30, "HISS": 31, "r²SCAN": 30}, "Huang_Rhys_factor": {"HSE06": 53.0, "DD-r²SCAN": 54.0, "HISS": 56.0, "r²SCAN": 48.0}}], "electron_capture": {"reaction": "Ti_Hf–F_i(0) + e⁻ → Ti_Hf–F_i(-1)", "centre": "neutral", "energy_released_eV": {"HSE06": 4.04, "DD-r²SCAN": 4.44, "HISS": 4.4, "r²SCAN": 3.61}, "barrier_rests_on_an_extended_curve_in": "DD-r²SCAN", "Marcus's_barrier_eV": {"HSE06": 0.9, "DD-r²SCAN": 1.13, "HISS": 0.97, "r²SCAN": 0.88}, "emitted_light_eV": {"HSE06": 2.25, "DD-r²SCAN": 2.6, "HISS": 2.49, "r²SCAN": 2.01}, "its_width_at_0_K_eV": {"HSE06": 0.64, "DD-r²SCAN": 0.64, "HISS": 0.65, "r²SCAN": 0.6}, "absorbed_light_that_frees_the_carrier_eV": {"HSE06": 5.49, "DD-r²SCAN": 5.97, "HISS": 6.03}, "direct_multiphonon_cross_section_at_300_K_cm²": {"HSE06": 2.4e-23, "DD-r²SCAN": "under 1e-24", "HISS": 1.9e-24, "r²SCAN": 6.8e-23}, "in_HSE06": {"coupling_eV_per_u½Å": 0.0038, "coupling_taken_at": "Ti_Hf–F_i(-1)", "Sommerfeld_factor_at_300_K": 1.0, "coefficient_at_300_K_cm³_per_s": 2.3e-16, "cross_section_cm²": {"150 K": "under 1e-24", "450 K": 7.6e-22}, "its_activation_energy_near_300_K_eV": 0.21}}, "hole_capture": {"reaction": "Ti_Hf–F_i(-1) + h⁺ → Ti_Hf–F_i(0)", "centre": "attractive", "energy_released_eV": {"HSE06": 1.68, "DD-r²SCAN": 2.14, "HISS": 2.18, "r²SCAN": 0.98}, "barrier_rests_on_an_extended_curve_in": "HSE06, DD-r²SCAN, HISS and r²SCAN", "barrier_on_the_curves_eV": {"HSE06": 0.01, "DD-r²SCAN": 0.08, "HISS": 0.06, "r²SCAN": 0.01}, "Marcus's_barrier_eV": {"HSE06": 0.0, "DD-r²SCAN": 0.03, "HISS": 0.02, "r²SCAN": 0.03}, "emitted_light_eV": {"HSE06": 0.23, "DD-r²SCAN": 0.61, "HISS": 0.55}, "absorbed_light_that_frees_the_carrier_eV": {"HSE06": 3.47, "DD-r²SCAN": 3.98, "HISS": 4.09, "r²SCAN": 2.57}, "doubts_on_the_cross_section": "A value over 1.4e-14 cm² passes what s-wave scattering allows at 300 K, so it only shows that the capture is very fast.", "direct_multiphonon_cross_section_at_300_K_cm²": {"HSE06": 1.5e-14, "DD-r²SCAN": 2.5e-15, "HISS": 4.4e-15, "r²SCAN": 1.3e-14}, "its_range_among_the_hybrids_in_decades": 0.8, "in_HSE06": {"coupling_eV_per_u½Å": 0.0052, "coupling_taken_at": "Ti_Hf–F_i(0)", "Sommerfeld_factor_at_300_K": 15.0, "coefficient_at_300_K_cm³_per_s": 9.8e-08, "cross_section_cm²": {"150 K": 2.9e-14, "450 K": 9.8e-15}, "its_activation_energy_near_300_K_eV": -0.03}}, "agreement_between_methods": {"the_level_lies": {"in the gap's lower half": "HSE06, DD-r²SCAN, HISS and r²SCAN"}, "the_lower_barrier_on_the_curves_is": {"the hole's": "HSE06, DD-r²SCAN, HISS and r²SCAN"}, "the_electron's_capture_is": {"inverted": "HSE06, DD-r²SCAN, HISS and r²SCAN"}, "the_hole's_capture_is": {"inverted": "HSE06, DD-r²SCAN and HISS", "not inverted": "r²SCAN"}, "range_of_λ_among_the_hybrids_as_percent_of_its_mean": 9}, "atoms_in_HSE06": {"orbital_that_takes_the_carrier": "By Löwdin's projections at x = 0.5 and one k-point, which can make like atoms differ, it has 52% on O1 (mostly p) and 30% on O6 (mostly p), and 2% on the half of the atoms that is furthest from the defect.", "bonds_and_near_distances_that_change_most_Å_from_0_to_-1": ["O1–O6 2.08 → 2.42", "Hf3–O1 2.276 → 2.034", "Hf4–F1 2.756 → 2.529", "O11–Hf3 2.199 → 2.377", "Ti1–F1 2.461 → 2.592", "Hf2–O12 2.284 → 2.396", "Hf1–O1 2.205 → 2.093"], "columns": "atom | place at x = 0, in Å from the defect's middle | move to x = 1, in Å | moments at x = 0 and 1, in μB | Bader charges likewise", "nearest_atoms": ["F1 | -0.67 0.85 0.06 | -0.08 0.19 0.08 | 0.00 0.00 | -0.81 -0.82", "O1 | 0.14 -0.33 -1.78 | 0.02 -0.02 0.26 | 0.58 0.00 | -0.97 -1.34", "Ti1 | 0.53 -0.52 1.72 | 0.02 -0.02 0.01 | 0.00 0.00 | 2.41 2.41", "O2 | -0.62 0.79 2.41 | 0.01 -0.03 0.03 | 0.00 0.00 | -1.26 -1.27", "O3 | -0.98 -1.49 1.16 | 0.01 0.02 0.00 | 0.00 0.00 | -1.29 -1.29", "O4 | 1.16 -1.91 2.90 | 0.01 -0.01 0.01 | 0.00 0.00 | -1.34 -1.34", "O5 | 1.83 0.47 0.60 | 0.01 -0.01 0.04 | 0.00 0.00 | -1.37 -1.36", "O6 | 0.30 1.20 -3.17 | 0.06 0.10 -0.10 | 0.34 0.00 | -1.15 -1.34", "Hf1 | 0.93 1.63 -1.15 | -0.07 -0.04 -0.03 | 0.00 0.00 | 2.79 2.77", "O7 | 1.69 0.52 3.20 | 0.01 -0.01 0.02 | 0.00 0.00 | -1.38 -1.38", "Hf2 | 1.32 -0.57 -3.62 | -0.07 0.06 0.07 | 0.00 0.00 | 2.78 2.77", "Hf3 | -1.80 -0.90 -0.73 | 0.14 0.04 -0.04 | 0.01 0.00 | 2.81 2.78", "O8 | 1.62 -2.12 0.31 | 0.00 -0.02 0.03 | 0.00 0.00 | -1.38 -1.38", "O9 | -3.07 0.57 0.56 | -0.01 -0.01 -0.01 | 0.00 0.00 | -1.39 -1.39", "O10 | -0.82 -2.59 -1.31 | -0.06 -0.09 0.02 | 0.03 0.00 | -1.33 -1.35", "Hf4 | -2.31 2.01 1.94 | 0.04 -0.03 -0.03 | 0.00 0.00 | 2.79 2.79", "O11 | -3.36 -2.05 0.30 | -0.02 -0.02 0.03 | 0.00 0.00 | -1.41 -1.42", "O12 | 2.48 -2.09 -4.88 | -0.01 -0.01 0.01 | 0.00 0.00 | -1.41 -1.41"]}, "curves_in_HSE06": {"columns": "x | Q in u½Å | the cell's energy in eV above its own minimum, of Ti_Hf–F_i(0) | of Ti_Hf–F_i(-1). Brackets mark a point that the curve leaves out, as one charge's electrons are changing their state there or before it, and a dash one that wasn't obtained.", "points": ["-1.31 | -4.90 | 2.613 | (6.962)", "-0.99 | -3.69 | 1.418 | (5.622)", "-0.67 | -2.48 | 0.616 | 4.135", "-0.34 | -1.25 | 0.150 | 2.693", "0.00 | 0.00 | 0.000 | 1.506", "0.25 | 0.93 | 0.079 | 0.846", "0.50 | 1.87 | 0.308 | 0.377", "0.75 | 2.80 | 0.676 | 0.095", "1.00 | 3.73 | 1.164 | 0.000", "1.30 | 4.87 | (1.674) | 0.143", "1.62 | 6.06 | – | 0.606", "1.94 | 7.25 | – | 1.409", "2.27 | 8.47 | – | 2.610"]}, "host_crystal": {"primitive_cell_Å": ["5.1136 0.0000 -0.0068", "0.0000 5.1816 0.0000", "-0.8647 0.0000 5.2237"], "supercell_matrix": [[-1, 2, -1], [1, 2, 1], [2, -1, -1]], "nearest_image_Å": 12.4, "means_over_directions_in_r²SCAN": {"optical_permittivity": 4.55, "static_permittivity": 17.6, "mean_longitudinal_optical_phonon_meV": 83}, "masses_of_one_band_and_valley_in_HSE06": {"electron": {"density_of_states": 1.6, "harmonic_mean": 1.3}, "hole": {"density_of_states": 3.1, "harmonic_mean": 2.7}}}, "notes_on_the_results": {"notes_with_values_in_HSE06_unless_they_name_another_method": ["This Ti_Hf–F_i(-1) lies 0.34 eV above the lowest that was found at that charge, and so is metastable. The level between the two charges' lowest states is at 1.34 eV from the valence band's edge."]}, "run_times": ["HSE06 relaxation and search for lower electronic states in our DFT code, 4 runs (145 atoms): 28 to 55 s each on one H100.", "HSE06 in our DFT code: both charges' relaxations, the points of both curves, and the searches for lower electronic states (145 atoms): 262 s on one H100.", "HSE06 relaxation of the perfect supercell, and band edges in the primitive cell, in our DFT code (144 atoms): 19 s on one H200.", "HSE06 electron–phonon couplings with the band edges in our DFT code (145 atoms): 161 s on one H100.", "DD-r²SCAN in our DFT code: both charges' relaxations, the points of both curves, and the searches for lower electronic states (145 atoms): 369 s on one H100.", "DD-r²SCAN relaxation of the perfect supercell, and band edges in the primitive cell, in our DFT code (144 atoms): 26 s on one H200.", "HISS in our DFT code: both charges' relaxations, the points of both curves, and the searches for lower electronic states (145 atoms): 472 s on one H100.", "HISS relaxation of the perfect supercell, and band edges in the primitive cell, in our DFT code (144 atoms): 49 s on one H200.", "r²SCAN in our DFT code: both charges' relaxations, the points of both curves, and the searches for lower electronic states (145 atoms): 1,096 s on 32 vCPUs (Intel Xeon 6975P-C).", "r²SCAN relaxation of the perfect supercell, and band edges in the primitive cell, in our DFT code (144 atoms): 21 s on 32 vCPUs (AMD EPYC)."]}